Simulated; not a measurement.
{"formula": "Sr3CaSe4", "space_group": "Cmmm", "property": "relaxed structure and formation energy", "method": {"name": "r²SCAN+rVV10", "program": "our DFT code", "known_error": "On compounds with a large volume per atom in our tests, it missed measured formation enthalpies by 0.06 eV per atom and volumes by 1.7% on average. Its competing phases and elements may have used any of our builds. Put on one zero, their energies agreed within 0.13 meV per atom in nine of ten, but about one magnetic run in fifty ended in another state."}, "notes": ["A learned potential took the relaxation's first steps, and DFT finished it. No distortion of lower symmetry was looked for, except any that an order of spins or orbitals brings, so the crystal may be unstable against one.", "The hull is built from a list of measured and predicted phases of these elements, in the same method. Most of those were relaxed by a learned potential and then loosely by DFT, which in a few left the potential's cell as it was.", "A label such as Sr1 counts that element's sites, in the structure's order.", "The formation energy is relative to fcc Sr (ferromagnetic in r²SCAN+rVV10, unlike the real metal; the moments lower that metal by about 8 meV per Sr atom), fcc Ca and trigonal Se.", "Our list of phases has no other structure of this formula, so none was compared.", "The gap in r²SCAN+rVV10 is typically 20 to 30% too narrow, by our tests."], "structure": {"cell": {"a": 8.717, "b": 12.323, "c": 4.357}, "sites": [["Sr", "2a", 0, 0, 0], ["Sr", "4f", 0.25, 0.25, 0.5], ["Ca", "2b", 0.5, 0, 0], ["Se", "4h", 0.2585, 0, 0.5], ["Se", "4i", 0, 0.2544, 0]], "relaxed_in": "r²SCAN+rVV10", "before_relaxation": {"source": "a calculated one from the Alexandria database", "space_group": "Cmmm", "cell": {"a": 8.798, "b": 12.442, "c": 4.4}, "sites": [["Sr", "2a", 0, 0, 0], ["Sr", "4f", 0.25, 0.25, 0.5], ["Ca", "2b", 0.5, 0, 0], ["Se", "4h", 0.2584, 0, 0.5], ["Se", "4i", 0, 0.2545, 0]]}}, "values": {"formation_energy_eV_per_atom": -2.363, "energy_above_hull_meV_per_atom": 12, "cohesive_energy_eV_per_atom": 4.72, "band_gap_eV": 2.54, "gap_is_direct": true, "least_direct_gap_eV": 2.54, "density_g_per_cm3": 4.39, "volume_Å3_per_atom": 29.25, "magnetic_order": "none", "dimensions_of_bonding": 3, "is_polar": false, "nearest_neighbours_Å": {"Ca–Se": 3.03, "Sr–Se": 3.08}, "neighbours": {"Sr1": "6 Se at 3.13 Å [SrSe₆ octahedron]", "Sr2": "6 Se at 3.08 Å [SrSe₆ octahedron]", "Ca": "6 Se at 3.03 Å [CaSe₆ octahedron]", "Se1": "2 Ca at 3.03 Å and 4 Sr (2 at 3.08 and 2 at 3.13 Å)", "Se2": "1 Ca at 3.03 Å and 5 Sr (4 at 3.08 and 1 at 3.13 Å)"}, "lowest_mixture_of_other_formulas": [{"formula": "SrSe", "space_group": "Fm-3m", "share_of_atoms": 0.75, "formation_energy_eV_per_atom": -2.388, "structure_is_from": "the Materials Project"}, {"formula": "CaSe", "space_group": "Fm-3m", "share_of_atoms": 0.25, "formation_energy_eV_per_atom": -2.337, "structure_is_from": "the Materials Project"}], "energy_above_that_mixture_meV_per_atom": 12}, "repeats": [{"of": "relaxation and ground state", "report": ["VASP relaxed Sr₃CaSe₄ again in r²SCAN+rVV10, from our DFT code's structure but with its own starting spins, with VASP's own PAW files and energies of the elements. Our DFT code's values are in brackets.", "It has space group Cmmm, with a = 8.720 Å (8.717 Å), b = 12.329 Å (12.323 Å), c = 4.359 Å (4.357 Å), and no atom shifted by more than 0.001 Å within the cell.", "Formation energy: −2.361 eV per atom (−2.363).", "Volume: 29.29 Å³ per atom (29.25).", "Gap: 2.55 eV (2.54)."], "run_times": {"this_calculation": ["The learned potential PET-OMat, finite-difference Hessian to precondition DFT's relaxation (8 atoms): 10 s on 4 vCPUs (AMD EPYC)."]}}], "notes_on_the_results": {"notes": ["Through its 6 Se, Sr1 shares edges with 10 Sr and 2 Ca, and corners with 6 Ca. Through its 6 Se, Sr2 shares edges with 8 Sr and 4 Ca, and corners with 6 Sr (Sr–Se–Sr 177 to 178°). Through its 6 Se, Ca shares edges with 10 Sr and 2 Ca, and corners with 6 Sr.", "The relaxed crystal is itself among the listed phases, one from Alexandria.", "No moments survive from a start with parallel spins.", "The band gap is direct, at Γ. The conduction bands are as low at the zone-boundary point k = (0, 1, 0.5), to within 0.01 eV. Here k is in the reciprocal axes of the conventional cell."]}, "run_times": {"relaxation_and_ground_state": ["The learned potential PET-MAD, first guess at the structure, which DFT may not use (8 atoms): 9 s on 4 vCPUs (Intel Xeon).", "Our DFT code, r²SCAN+rVV10 single point, 2 runs (8 atoms): 12 s (180 k-points) and 16 s (54 k-points, spin-polarised) on 4 vCPUs (AMD EPYC).", "Our DFT code, r²SCAN+rVV10 relaxation (8 atoms, 54 k-points, 5 steps): 19 s on 4 vCPUs (AMD EPYC).", "Our DFT code, r²SCAN+rVV10 single point with band energies, 2 runs (8 atoms, 54 k-points): 11 s (bands at 31 k-points) and 23 s (bands at 72 k-points) on 4 vCPUs (AMD EPYC).", "Together these used 6.0 vCPU-minutes."]}}